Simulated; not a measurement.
{"formula": "InSn(BF4)F2", "space_group": "C2", "property": "lattice thermal conductivity", "of": {"temperature_K": 300}, "method": {"name": "harmonic phonons by finite displacements in r²SCAN+rVV10", "program": "Our DFT code for the forces and phonopy 4.13 for the interpolation, with our own scripts for the force constants and sums", "known_error": "In our tests of r²SCAN, 11 of 136 crystals with a measured structure had an imaginary mode, and in 7 crystals whose lowest mode was at 20i to 73i cm⁻¹, VASP's lay within 9 cm⁻¹ of it."}, "notes": ["The values leave out spin–orbit coupling.", "The remaining notes are on the crystal's structure and ground state.", "The gap of a halide in r²SCAN+rVV10 is typically 25 to 35% too narrow, by our tests."], "caution": "Some of these results are doubtful; see the notes after them.", "values": {"conductivity_W_per_m_K": null}, "structure": {"cell": {"a": 6.733, "b": 13.036, "c": 5.359, "beta": 132.34}, "sites": [["In", "2a", 0, 0, 0], ["Sn", "2b", 0, 0.7475, 0.5], ["B", "2b", 0, 0.2587, 0.5], ["F", "4c", -0.0763, 0.3192, 0.2341], ["F", "4c", 0.2184, 0.6313, 0.8378], ["F", "4c", 0.2159, 0.195, 0.6059]], "relaxed_in": "r²SCAN+rVV10", "starting_structure": "a calculated one from the Alexandria database"}, "ground_state": {"method": "r²SCAN+rVV10", "program": "our DFT code", "energy_above_hull_meV_per_atom": 79, "magnetic_order": "none"}, "notes_on_the_results": {"notes": ["No conductivity was calculated, since the Boltzmann equation needs every phonon to be real.", "There are imaginary modes at 6 of the 6 wavevectors that were calculated. The lowest calculated mode is 31i cm⁻¹ at Γ. It has 61% of its kinetic energy on In and 30% on F. In moves furthest. So the crystal would distort at 0 K, unless zero-point motion prevents it. Heat can make such a structure stable, which harmonic phonons can't show.", "The remaining notes are on the crystal's structure and ground state.", "The crystal's relaxation moved far from the starting structure."]}, "run_times": {"this_property": ["Our DFT code, r²SCAN+rVV10 single point, 33 runs (9 atoms, 96 k-points): 10 to 26 s each on 4 vCPUs, summing to 9.5 min.", "Our DFT code, r²SCAN+rVV10 single point, 100 runs (18 atoms, 48 k-points): 6 to 26 s each on 16 vCPUs, summing to 16 min.", "Our DFT code, r²SCAN DFPT permittivity and Born charges with their ground state (9 atoms, 63 k-points, further k-points of its own for the field's response): 11 s on 16 vCPUs (Intel Xeon).", "phonopy, phonon spectrum and thermal properties from given force constants (9 atoms): 3 s on 4 vCPUs (Intel Xeon).", "phonopy, phonon density of states from given force constants (9 atoms): 3 s on 4 vCPUs (Intel Xeon).", "Together these used 5.0 vCPU-hours."]}}